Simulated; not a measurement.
{"formula": "NaH3Se2O6", "space_group": "P2_1/c", "property": "Bader charges", "method": {"name": "r²SCAN, with Bader's analysis of the density", "program": "our DFT code", "known_error": "In our tests on over 100 crystals, our DFT code's and VASP's mean charges of an element differed by 0.01 e in the median, and by about 0.3 e at most, in perchlorates, where our DFT code's match a calculation with all the electrons."}, "notes": ["A Bader charge is not an oxidation state: in a salt it's usually smaller, and in an alloy it also counts how the atoms share the space.", "Our own script averages the atoms' charges, and gives any maximum of the density on a bond between two like atoms of a non-metal or metalloid to those atoms.", "The remaining notes are on the crystal's structure and ground state.", "The gap in r²SCAN is typically 20 to 30% too narrow, by our tests."], "structure": {"cell": {"a": 4.338, "b": 6.266, "c": 11.144, "beta": 109.01}, "sites": [["Na", "2a", 0, 0, 0], ["H", "2c", 0, 0, 0.5], ["H", "4e", 0.1904, 0.0628, 0.8099], ["Se", "4e", 0.3067, 0.6378, 0.8476], ["O", "4e", 0.0264, 0.1835, 0.7946], ["O", "4e", 0.1108, 0.6485, 0.9588], ["O", "4e", 0.4555, 0.6161, 0.361]], "relaxed_in": "r²SCAN", "starting_structure": "a calculated one from the Materials Project"}, "values": {"mean_charges_e": {"Na": 0.9, "H": 0.65, "Se": 2.08, "O": -1.17}, "mean_basin_volumes_Å3": {"Na": 8.6, "H": 1.3, "Se": 15.6, "O": 16.6}}, "ground_state": {"method": "r²SCAN", "program": "our DFT code", "energy_above_hull_meV_per_atom": 28, "magnetic_order": "none"}, "notes_on_the_results": {"notes": ["The remaining notes are on the crystal's structure and ground state.", "The crystal lies 28 meV per atom above another structure of this formula, one from the Materials Project in space group Pc."]}, "run_times": {"this_property": ["Our DFT code, r²SCAN single point with Bader charges (24 atoms, 144 k-points): 10 s on 16 vCPUs (AMD EPYC)."]}}